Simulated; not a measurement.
{"formula": "BaY4Si5O17", "space_group": "P2_1/m", "property": "large polarons", "method": {"name": "r²SCAN, by Fröhlich's model and Feynman's solution of it, from the band masses, the Born charges and the vibrations at Γ", "program": "dft", "known_error": "In our tests on six simple semiconductors and halides, the electrons' coupling lay within 20% of the value that follows from measurements in five (listed by Devreese, arXiv:cond-mat/0004497) and was half of it in CuCl (whose measured phonon we took from memory), and holes, edges of d or f bands and compounds of Pb, Bi or Po weren't tested."}, "notes": ["Masses are in electron masses, at the polar phonons' energy from each band edge, and α is the Fröhlich coupling. The model leaves out short-range forces, which can trap a carrier whatever its α.", "Here k is in the reciprocal vectors of the cell that is given.", "The remaining notes are on the crystal's structure and ground state.", "The gap in r²SCAN is typically 20 to 30% too narrow, by our tests."], "caution": "Some of these results are doubtful; see the notes after them.", "structure": {"cell": {"a": 5.542, "b": 19.794, "c": 6.881, "beta": 106.65}, "sites": [["Ba", "2e", 0.2433, 0.25, 0.3107], ["Y", "4f", 0.3011, 0.0389, 0.6182], ["Y", "4f", 0.3523, 0.6584, 0.0185], ["Si", "2e", 0.0644, 0.25, 0.7807], ["Si", "4f", 0.1968, 0.0608, 0.0956], ["Si", "4f", 0.2284, 0.6358, 0.4927], ["O", "2a", 0, 0, 0], ["O", "2e", 0.3559, 0.25, 0.9186], ["O", "2e", 0.8665, 0.25, 0.9142], ["O", "4f", 0.0184, 0.1837, 0.6304], ["O", "4f", 0.0437, 0.1284, 0.1151], ["O", "4f", 0.1031, 0.5635, 0.5188], ["O", "4f", 0.3624, 0.6735, 0.703], ["O", "4f", 0.3696, 0.0732, 0.9412], ["O", "4f", 0.3741, 0.0342, 0.3131], ["O", "4f", 0.4194, 0.6295, 0.3516]], "relaxed_in": "r²SCAN", "starting_structure": "a calculated one from the Materials Project"}, "values": {"electron_frohlich_coupling": 2.58, "electron_polaron_binding_meV": 159, "electron_polaron_mass_m_e": 0.84, "hole_frohlich_coupling": null, "hole_polaron_binding_meV": null, "hole_polaron_mass_m_e": null, "mean_longitudinal_polar_phonon_meV": 59}, "ground_state": {"method": "r²SCAN", "program": "dft", "energy_above_hull_meV_per_atom": 0, "magnetic_order": "none"}, "notes_on_the_results": {"notes": ["ε∞ is 3.05 and ε₀ is 9.65, and 1/ε∞ − 1/ε₀, as a mean over directions, is 0.224. The longitudinal polar modes that screen most lie between 23 and 132 meV. One mean stands for them only roughly.", "Electrons, at Γ: the conductivity mass is 0.50, and α uses ⟨√m⟩² = 0.50. Summed over the polar modes, α is 2.58, and with a mean phonon of 59 meV the length √(ħ/2mω) is 11.3 Å. The polaron is bound by 159 meV, and its mass is 0.84.", "Holes, at the zone-boundary point k = (0, 0, 0.5): the conductivity mass is 8.4, and α uses ⟨√m⟩² = 17, over 2 bands. Summed over the polar modes, α is 15.23, and with a mean phonon of 58 meV the length √(ħ/2mω) is 2.0 Å. The polaron is bound by 1600 meV, and its mass is 12000. With the band's anisotropy, the coupling is taken to add to the polaron's mass as α = 17.10 would in a round band. The bands' mixing, which is left out, would make the polaron heavier. By direction and band, the masses run from about 4.6 to 270 or more, so one mass stands for them only roughly. The polaron's binding and mass are unsure, since so strongly coupled a carrier may well trap itself and hop, which a large polaron's model doesn't describe. None of these numbers for the holes counts as a value, since in r²SCAN another valley at a point near k = (0.03, 0, 0.06), or a flat stretch of the band, lies within 0.05 eV of their edge, and the model leaves that out."]}, "run_times": {"this_property": ["r²SCAN DFPT Γ-point phonons, permittivity and Born charges with their ground state (54 atoms, 12 k-points, further k-points of its own for the field's response): 5.2 min on 16 vCPUs (AMD EPYC).", "r²SCAN single point with band energies, 4 runs (54 atoms, 12 k-points): from 15 s (bands at 10 k-points) to 79 s (bands at 105 k-points) on 16 vCPUs (AMD EPYC), summing to 3.1 min.", "Together these used 2.2 vCPU-hours."]}}